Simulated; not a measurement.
{"formula": "Ba2CeNpS6", "space_group": "P2_1/c", "property": "Bader charges", "method": {"name": "r²SCAN+rVV10, with Bader's analysis of the density", "program": "our DFT code", "known_error": "In our tests on over 100 crystals, our DFT code's and VASP's mean charges of an element differed by 0.01 e in the median, and by about 0.3 e at most, in perchlorates, where our DFT code's match a calculation with all the electrons."}, "notes": ["A Bader charge is not an oxidation state: in a salt it's usually smaller, and in an alloy it also counts how the atoms share the space.", "Our own script averages the atoms' charges, and gives any maximum of the density on a bond between two like atoms of a non-metal or metalloid to those atoms.", "The values leave out spin–orbit coupling.", "The remaining notes are on the crystal's structure and ground state.", "r²SCAN leaves the 4f electron of trivalent Ce at the Fermi level, which can make an insulator a metal. A partly filled 4f shell has several states in r²SCAN, and a calculation can end in one that is up to 0.1 eV per atom above the lowest.", "A partly filled 5f shell has several states in r²SCAN, and a calculation can end in one that is up to 0.1 eV per atom above the lowest, with another gap and another ranking of the magnetic orders.", "The ground state's moments on neptunium are the spins alone, without the orbital moments that spin–orbit coupling brings. The real moments on neptunium, and their order, may be quite different, or they may vanish.", "r²SCAN puts the filled 5f levels of neptunium too high and the empty ones too low, so the real gap may be much wider than r²SCAN's.", "With spin–orbit coupling a gap in r²SCAN+rVV10 is usually too narrow, so it needn't be nearer the real one than the gap without.", "r²SCAN+rVV10 can choose the wrong magnetic order, or give one to a crystal that really has none."], "caution": "The crystal's structure or ground state is in some doubt; see the notes after the results.", "structure": {"cell": {"a": 7.21, "b": 7.482, "c": 12.627, "beta": 124.82}, "sites": [["Ba", "4e", 0.2669, 0.0618, 0.75], ["Ce", "2a", 0, 0, 0], ["Np", "2d", 0.5, 0, 0.5], ["S", "4e", 0.1632, 0.0214, 0.2515], ["S", "4e", 0.2483, 0.7003, 0.0465], ["S", "4e", 0.3481, 0.2035, 0.0464]], "relaxed_in": "r²SCAN+rVV10", "starting_structure": "a calculated one from the Alexandria database"}, "values": {"mean_charges_e": {"Ba": 1.53, "Ce": 1.96, "Np": 2.04, "S": -1.18}, "mean_basin_volumes_Å3": {"Ba": 27.5, "Ce": 18.2, "Np": 18.7, "S": 31.3}}, "ground_state": {"method": "r²SCAN+rVV10", "program": "our DFT code", "energy_above_hull_meV_per_atom": 8, "magnetic_order": "ferromagnetic", "kind_of_order_is_decided_in_this_method": false}, "notes_on_the_results": {"notes": ["The remaining notes are on the crystal's structure and ground state.", "The magnetic order is undecided, since the lowest states are too close to rank with confidence. The spins lie 7.2 Å or more apart and hardly couple, so they would be paramagnetic at all but the lowest temperatures.", "The gap depends on the order: in r²SCAN+rVV10 and on the same k-points, another state, with opposed spins and no net moment, has a gap that is 0.09 eV wider.", "Its Ce comes out tetravalent, with no moment, which is doubtful in a compound without N, O, F or Cl: in our tests Ce was trivalent in all 30 such compounds that had a gap and a measured structure, though most of their formulas ask for that. So the real crystal, if it exists, may have moments on Ce, and then a narrower gap or none, whatever the method's usual error."]}, "run_times": {"this_property": ["Our DFT code, r²SCAN+rVV10 single point with Bader charges (20 atoms, 80 k-points, spin-polarised): 3.9 min on 16 vCPUs (Intel Xeon)."]}}